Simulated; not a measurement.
{"formula": "Na2IrO3", "space_group": "C2/m", "property": "relaxed structure and ground state", "method": {"name": "LDA", "program": "dft", "in_general": "The crystal is relaxed with density functional theory in a plane-wave PAW code, using LDA, the local density approximation, with spin. DFT starts from a learned potential's guess (PET-MAD or PET-OMat) where that lies near the starting structure, and from the starting structure too where the guess goes far. A few collinear magnetic orders are tried wherever a moment survives, and the relaxation keeps the starting symmetry unless such an order lowers it. All this is at 0 K, for perfectly ordered crystals, without zero-point energy, spin–orbit coupling, a Hubbard U or long-range dispersion forces.", "caveats": ["The ground state's runs didn't search the filling of the open d or f shell, so a state of lower energy, perhaps with a gap, may have been missed.", "Its PAW files were made for PBE, and in tests two programs' LDA formation energies typically differed by 0.01 eV per atom, and by 0.02 in oxides."]}, "caution": "Some of these results are doubtful; see the notes after them.", "values": {"volume_Å3_per_atom": 10.74, "density_g_per_cm3": 7.37, "formation_energy_eV_per_atom": -1.464, "band_gap_eV": 0.0, "magnetic_order": "ferromagnetic", "net_spin_moment_μB_per_formula_unit": 0.99, "largest_atomic_spin_moment_μB": 0.43}, "structure": {"cell": {"a": 5.399, "b": 9.305, "c": 5.448, "beta": 109.62}, "sites": [["Na", "2a", 0, 0, 0], ["Na", "2d", 0, 0.5, 0.5], ["Na", "4g", 0, 0.3411, 0], ["Ir", "4h", 0, 0.1666, 0.5], ["O", "4i", 0.207, 0, 0.7096], ["O", "8j", 0.2468, 0.1835, 0.2938]], "relaxed_in": "LDA", "starting_structure": "a calculated one from the Materials Project", "before_relaxation": {"space_group": "C2/m", "cell": {"a": 5.477, "b": 9.47, "c": 5.533, "beta": 109.67}, "sites": [["Na", "2a", 0, 0, 0], ["Na", "2d", 0, 0.5, 0.5], ["Na", "4g", 0, 0.3405, 0], ["Ir", "4h", 0, 0.1669, 0.5], ["O", "4i", 0.204, 0, 0.709], ["O", "8j", 0.2453, 0.1843, 0.2928]]}}, "notes_on_the_results": {"notes": ["Relaxed Na₂IrO₃: space group C2/m, 12 atoms in the primitive cell, 10.74 Å³ per atom, 7.37 g/cm³", "Neighbours: Na1 has 6 O (2 at 2.22 and 4 at 2.41 Å) [NaO₆ octahedron, angles 80 to 100°]. Na2 has 6 O at 2.24 Å [NaO₆ octahedron, angles 81 to 99°]. Na3 has 6 O (2 at 2.25, 2 at 2.35 and 2 at 2.44 Å) [NaO₆ octahedron, angles 78 to 102°]. Ir has 6 O (2 at 2.01 and 4 at 2.02 Å) [IrO₆ octahedron, angles 79 to 95°]. O1 has 2 Ir at 2.02 Å and 4 Na (1 at 2.22, 1 at 2.24 and 2 at 2.35 Å). O2 has 2 Ir at 2.01 and 2.02 Å (101° apart) and 4 Na at 2.24 to 2.44 Å. The shortest Na–Na distance is 2.96 Å, Ir–Ir 3.10 Å and Na–Ir 3.10 Å.", "Formation energy: −1.464 eV per atom, from bcc Na (space group Im-3m), fcc Ir (space group Fm-3m) and O₂ molecules.", "Magnetism: undecided, since the lowest states are too close to rank with confidence. One has opposed spins and no net moment, and the results here are for another, which is ferromagnetic, with a net moment of 0.99 μB per formula unit (μ₀M = 0.179 T). The moments within atomic spheres, whose radii are about 0.4 of each atom's shortest bond and so grow with it, are Ir 0.43, O1 0.10, O2 0.12 μB.", "This is the lowest state found from 14 collinear starts. On the structure relaxed from parallel spins, rougher runs with fewer k-points give the states these energies in meV per Ir, by the share of Ir–Ir pairs that are opposed: parallel, 0; none at 3.11 Å, all at 5.43 Å and all at 5.45 Å, +3.3; 1/3 at 3.11 Å, all at 5.43 Å and all at 5.45 Å (0.3 μB on Ir), +18.8; 1/3 at 3.11 Å, none at 5.43 Å and none at 5.45 Å (0.3 μB on Ir), +21. With the full k-points, and relaxed only where that promised a gain, the best other state lies 3.3 meV per Ir higher. The list leaves out further states, from +22 up.", "Band gap (LDA): none, so it is a metal. The density of states at the Fermi level, averaged over about 0.1 eV, is 0.75 per eV per atom. Its spin polarisation is 85%, in favour of the minority spin. It is on the verge of being a half-metal, and isn't counted as one: the majority spin has a gap of 1.88 eV, with the Fermi level within 0.05 eV of its lower edge."]}, "run_times": {"this_calculation": ["LDA single point, 7 runs (12 atoms): from 6 s (160 k-points, light settings) to 9 s (180 k-points, spin-polarised, light settings) on 4 vCPUs (AMD EPYC), summing to 57 s.", "LDA single point, 15 runs (spin-polarised): from 4 s (24 atoms, 80 k-points, light settings) to 17 s (24 atoms, 384 k-points) on 16 vCPUs (AMD EPYC), summing to 2.2 min.", "LDA relaxation, 2 runs (spin-polarised): 18 s (12 atoms, 288 k-points, 5 steps) and 22 s (24 atoms, 144 k-points, 6 steps) on 16 vCPUs (AMD EPYC).", "LDA single point (12 atoms, 160 k-points, spin-polarised, light settings): 46 s on 4 vCPUs (AMD EPYC).", "LDA single point (12 atoms, 160 k-points, spin-polarised, light settings): 21 s on 16 vCPUs (AMD EPYC).", "LDA single point with band energies, 3 runs (12 atoms, 768 k-points, spin-polarised): from 10 s (bands at 17 k-points) to 16 s (bands at 476 k-points) on 16 vCPUs (AMD EPYC), summing to 38 s.", "Together these used 68 vCPU-minutes."]}}